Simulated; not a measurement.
{"formula": "La3Ta2N6", "space_group": "I4/mmm", "property": "surface energy and work function", "of": {"face": "(1 0 3)", "termination": "La, with 2 N at 0.73 Å beneath it as cut"}, "method": {"name": "r²SCAN on a slab", "program": "dft", "known_error": "In our r²SCAN tests, work functions were 0.2 eV too low on average and up to 0.7 (37 faces of 16 crystals), and five elements' mean surface energies within 21% of measurement; compounds' are untested."}, "notes": ["The surface stress is rough: in our test on one face of a metal, it went from 0.8 to 1.9 N/m with the mesh and the thickness.", "The cut breaks 25.0 La–N (2.68 to 2.90 Å), 16.7 La–Ta (3.29 to 3.53 Å), 8.3 La–La (3.64 to 4.02 Å) and 4.2 Ta–N (2.06 Å) bonds per nm², for the two new faces together.", "The slab is bare and stoichiometric. A learned potential (PET-OMat) chose its cut and starting positions, from which r²SCAN relaxed it. A reconstruction may have been missed, and no other thickness was tried.", "The values leave out spin–orbit coupling."], "structure": {"cell": {"a": 4.07, "c": 20.177}, "sites": [["La", "2a", 0, 0, 0], ["La", "4e", 0, 0, 0.1805], ["Ta", "4e", 0, 0, 0.3988], ["N", "4e", 0, 0, 0.3024], ["N", "8g", 0, 0.5, 0.0861]], "relaxed_in": "r²SCAN", "starting_structure": "a measured one from the Crystallography Open Database", "slab": {"atoms": 33, "thickness_A": 10.4, "surface_cell": {"a": 4.07, "b": 11.97, "gamma": 99.8}}}, "values": {"surface_energy_J_per_m2": 1.49, "work_function_eV": 2.86, "tensile_surface_stress_averaged_over_directions_N_per_m": 2.2, "outer_atoms_move_out_from_slab_middle_A": {"La": -0.17}}, "ground_state": {"method": "r²SCAN", "program": "dft", "energy_above_hull_meV_per_atom": 0, "magnetic_order": "none"}, "run_times": {"this_property": ["The learned potential PET-OMat, first guess at the structure, which DFT may not use (11 atoms): 10 s on 4 vCPUs (AMD EPYC).", "The learned potential PET-OMat, screening and relaxations of candidate slabs, 3 runs (at most 112 atoms): from 60 s (1 face) to 4.7 min (13 faces) on 16 vCPUs, summing to 7.2 min.", "r²SCAN relaxation in a fixed cell, 4 runs (cell with vacuum): from 34 s (44 atoms, 49 k-points, 6 steps) to 2.7 min (66 atoms, 20 k-points, 10 steps) on 16 vCPUs (AMD EPYC), summing to 5.3 min.", "r²SCAN single point, 8 runs: from 35 s (11 atoms, 1,428 k-points) to 89 s (66 atoms, 42 k-points, cell with vacuum) on 16 vCPUs (AMD EPYC), summing to 7.2 min.", "Together these used 5.3 vCPU-hours.", "These runs were for 4 cuts of its faces together."]}}